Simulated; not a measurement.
{"formula": "Bi3InO6", "space_group": "R-3", "property": "point defect", "of": {"defect": "O vacancy", "site": ["O", "18f", 0.0562, 0.2017, 0.3936]}, "method": {"name": "r²SCAN supercell at one k-point, searched from several starting structures in PBEsol, corrected for its size, and set against HSE06's band edges", "program": "VASP 6.6.1, with our DFT code for the band edges and the permittivity, and pydefect 0.10.1 for the correction", "known_error": "Seven anion vacancies' levels were 0.6 eV from measured ones on average; formation energies were 0.5 eV off for Schottky and Frenkel pairs, nearly all in halides, and a like calculation of neutral oxygen vacancies was 0.8 eV off."}, "notes": ["In such a compound of Bi, HSE06's gap may be too wide as well as too narrow, and the levels' depths err with it. The edges' error also passes into the formation energies of charged states, and of those with a shallow or localised carrier.", "The remaining notes are on the crystal's structure and ground state.", "With spin–orbit coupling a gap in r²SCAN is usually too narrow, so it needn't be nearer the real one than the gap without."], "caution": "Some of these results are doubtful; see the notes after them.", "values": {"host_band_gap_eV": 3.38, "stable_charges": [2, 0], "further_charges_may_be_stable": true, "transition_levels": [{"charges": "+2/0", "above_valence_band_eV": 1.98, "below_conduction_band_eV": 1.4}], "formation_energy_with_fermi_level_at_valence_band_top_eV": {"+2": -2.6, "+1": -0.39, "0": 1.37}, "formation_energy_with_fermi_level_in_mid_gap_eV": 0.78, "growth_for_these_energies": {"favours_the_defect": "most", "chemical_potentials_from_elements_at_0_K_eV": {"O": -2.14}, "in_equilibrium_with": ["the phases into which the crystal would decompose, in its place", "elemental Bi", "solid Bi₂O₃ from the Materials Project"]}, "opposite_growth": {"chemical_potentials_from_elements_at_0_K_eV": {"O": -1.1}, "in_equilibrium_with": ["the phases into which the crystal would decompose, in its place", "O₂ gas at 1000 K and 1 bar"], "adds_to_formation_energy_eV": 1.04}, "capture_of_a_carrier": {"charge_before": 0, "captures": "hole", "zero_phonon_line_eV": 1.76, "relaxation_energy_eV": 0.75, "mean_phonon_energy_meV": 38, "huang_rhys_factor": null, "classical_barrier_to_nonradiative_capture_eV": 0.34, "emission_peak_if_radiative_eV": 1.01, "emission_width_at_300_K_eV": 0.5}}, "structure": {"cell": {"a": 10.327, "c": 10.749}, "sites": [["Bi", "18f", 0.05, 0.2571, 0.2031], ["In", "3a", 0, 0, 0], ["In", "3b", 0, 0, 0.5], ["O", "18f", 0.0202, 0.1725, 0.8715], ["O", "18f", 0.0562, 0.2017, 0.3936]], "relaxed_in": "r²SCAN", "starting_structure": "a calculated one from the Alexandria database"}, "ground_state": {"method": "r²SCAN", "program": "our DFT code", "energy_above_hull_meV_per_atom": 59, "magnetic_order": "none"}, "notes_on_the_results": {"notes": ["Charges from +2 to 0 were calculated, in a supercell of 60 atoms whose images lie 10.3 Å apart. There, at one mean-value k-point, away from Γ, VASP relaxed eight defect structures with PBEsol, and then, with r²SCAN, the best at each charge that the defect held. A relaxation stops, often at its first step in the second functional, once it is predicted to gain under 4 meV more in the first or 8 meV in the second, and that gain is counted. One that runs out of steps may have up to 50 meV left. The size correction (after Kumagai and Oba) uses a static permittivity of 15 to 28 by axis. Of two sites it is on the one that is lowest at a charge of +2, by 0.01 eV in PBEsol. Its other charges were started only there, and on another site its levels may differ.", "Aligned by the mean electrostatic potential, HSE06's valence-band top lies 0.45 eV below r²SCAN's, and its conduction-band bottom 0.21 eV above r²SCAN's, whose gap is 2.72 eV with the supercell's settings. These values leave out spin–orbit coupling, which narrows the ground state's gap by 0.23 eV. Unless it is said below, a deep level stays put while those edges move, so its depth changes by that edge's shift.", "The level (+2/0) takes more than one electron at once (negative U), and there the charge +1 lies 0.23 eV higher.", "At a charge of +2, its 2 nearest Bi (at first 2.14 to 2.37 Å away) move about 0.15 Å outwards, and its nearest In (at first 2.19 Å away) moves about 0.3 Å outwards. At a charge of 0, its 2 nearest Bi (at first 2.14 to 2.37 Å away) move by up to 0.2 Å outwards and 0.3 Å inwards, and its nearest In (at first 2.19 Å away) moves about 0.1 Å inwards.", "These energies put the crystal 59 meV per atom above its competing phases of other formulas, so it is taken as level with them, which narrows the chemical potentials' range or fixes them.", "At a charge of 0 the defect can capture a hole from the valence-band top, which frees 1.76 eV. The atoms then move, by 9.1 amu^½ Å in mass-weighted distance, and give 0.75 eV to phonons, so the emission peaks at 1.01 eV. Of that relaxation, 0.29 eV is the correction for the cell's size, mostly for the ions' polarisation beyond it. The motion and its forces are only those within the cell. By the forces that set off that motion, the phonons' mean energy is 38 meV, and so the Huang–Rhys factor is 20. That makes the band 0.40 eV wide at half its height in the cold, and 0.50 eV at 300 K. The two states' parabolas cross 0.34 eV up, which is the classical barrier to capture without light. Any error in HSE06's gap passes into these energies. This capture is at the level (+1/0), 1.76 eV above the valence-band top and 1.63 eV below the conduction-band bottom. That isn't among the levels above, since the state at a charge of +1 misses being stable by 0.23 eV where it comes nearest. In that state, with one unpaired electron, its 2 nearest Bi (at first 2.14 to 2.37 Å away) move about 0.1 Å outwards, and its nearest In (at first 2.19 Å away) moves about 0.15 Å outwards. Stiff modes rule the phonons' mean energy, and far softer ones the atoms' motion, so that Huang–Rhys factor can't be trusted. The hole is taken from its band's edge, though by this method it first traps itself in this crystal, by 0.47 eV, which would lower the zero-phonon line by as much. In our tests in GaN, this method's emission peaks were 0.15 to 0.9 eV too low.", "No run was made at a negative charge, since the search stops where PBEsol shows no level of the defect's own for more electrons, so such a state isn't ruled out.", "O₂ is taken as no richer than at 1000 K and 1 bar, and all else is at 0 K. With the Fermi level less than 1.30 eV above the valence-band top its energy is below zero, so it would form until it had pushed the Fermi level back. No growth is in equilibrium with so unstable a crystal. Its own atoms' chemical potentials are on average 0.06 eV higher than those that are used, and one element's may be many times that, which would shift the formation energies, but not the levels.", "The remaining notes are on the crystal's structure and ground state.", "Without spin–orbit coupling, a wide gap in r²SCAN of an oxide of Bi is typically within about 10% of the measured edge of absorption."]}, "run_times": {"this_property": ["Our DFT code, r²SCAN single point (20 atoms, 54 k-points): 14 s on 4 vCPUs (Intel Xeon Platinum 8488C).", "Our DFT code, HSE06 single point with band energies (20 atoms, 54 k-points, bands at 3 k-points): 2.9 min on 16 vCPUs (AMD EPYC).", "Our DFT code, r²SCAN single point with band energies (20 atoms, 81 k-points, bands at 4 k-points): 11 s on 4 vCPUs (Intel Xeon 6975P-C).", "Our DFT code, r²SCAN DFPT Γ-point phonons, permittivity and Born charges with their ground state (20 atoms, 54 k-points, further k-points of its own for the field's response): 74 s on 16 vCPUs (AMD EPYC).", "pydefect, finite-size charge corrections, 9 runs: 2 to 3 s each on 4 vCPUs (AMD EPYC), summing to 21 s.", "Its runs, timed or not, include those on the perfect crystal, and any on an element, but not those behind its hull of competing phases."]}}